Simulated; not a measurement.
{"series": "The cleavage of B2 IrAl", "what_changes": "the plane", "about": "These values are gathered from the members' own records, and the series may have further members that aren't given here. A pair of members is compared in the methods that have both. The methods disagree on it if two put it in opposite orders, each by more than any stated margin, and it's otherwise too close to tell if one is within that margin. Signs are counted likewise. A percentage is null where the mean size is within the margin. Agreement between methods doesn't show that they're right.", "quantities": [{"quantity": "the lowest relaxed work of separation, in J/m²", "methods_and_checks": ["The work of separation is the energy to part the crystal at a cut, per unit area, and so is the sum of the two new faces' energies. The rigid one moves the two sides apart with no atom relaxed, and the traction is its slope with the opening. r²SCAN relaxed a member in VASP 6.6.1 (a patched build), and any other functional is a single point on its structures, strained to its own lattice but for HSE06 and r²SCAN+rVV10. The main method missed its check against published measurements, most of them taken from abstracts or at second hand: Griffith's toughness was off by 64% (1.3 MPa√m) at the median of 12 measured planes of metallic crystals, and too low in 9, as plastic flow adds to the real one, and the order was right in 60% of the pairs whose measurements differ by over 30%. The plane of lowest toughness was one that is seen to cleave most readily in 36 of 47 crystals."], "members": [{"member": "(1 0 0)", "r2SCAN": 4.9, "PBEsol": 5.07, "RPBE": 4.11, "r2SCAN+rVV10": 5.52}, {"member": "(1 1 0)", "r2SCAN": 3.95, "PBEsol": 4.05, "RPBE": 3.21, "r2SCAN+rVV10": 4.55}, {"member": "(1 1 1)", "note": "r²SCAN gave the host's atoms at the faces moments of up to 0.13 μB, though the crystal isn't a magnet. It tends to overstate metals' magnetism. From either of two starts, a single point for PBEsol's value kept under half the moments of the state that it repeats, so it may be another magnetic state's. From either of two starts, a single point for RPBE's value kept under half the moments of the state that it repeats, so it may be another magnetic state's.", "r2SCAN": 4.97, "PBEsol": 5.07, "RPBE": 4.07, "r2SCAN+rVV10": 5.6}], "agreement": {"margin": 0.03, "all methods": {"on_each_member's_sign": {"agree": 3, "disagree": 0}, "on_each_pair's_order": {"agree": 2, "disagree": 1}}, "PBEsol against r2SCAN": {"on_each_member's_sign": {"agree": 3, "disagree": 0}, "on_each_pair's_order": {"agree": 2, "disagree": 0, "too_close_to_tell": 1}, "mean_difference": 0.123, "mean_absolute_difference_as_percent_of_the_mean_size": 2.7, "mean_absolute_difference_in_changes_between_members_as_percent_of_their_mean_size": 6.9}, "RPBE against r2SCAN": {"on_each_member's_sign": {"agree": 3, "disagree": 0}, "on_each_pair's_order": {"agree": 2, "disagree": 1}, "mean_difference": -0.81, "mean_absolute_difference_as_percent_of_the_mean_size": 17.6, "mean_absolute_difference_in_changes_between_members_as_percent_of_their_mean_size": 15.7}, "r2SCAN+rVV10 against r2SCAN": {"on_each_member's_sign": {"agree": 3, "disagree": 0}, "on_each_pair's_order": {"agree": 3, "disagree": 0}, "mean_difference": 0.617, "mean_absolute_difference_as_percent_of_the_mean_size": 13.4, "mean_absolute_difference_in_changes_between_members_as_percent_of_their_mean_size": 2.9}}}, {"quantity": "the rigid work of separation, in J/m²", "methods_and_checks": ["The work of separation is the energy to part the crystal at a cut, per unit area, and so is the sum of the two new faces' energies. The rigid one moves the two sides apart with no atom relaxed, and the traction is its slope with the opening. r²SCAN relaxed a member in VASP 6.6.1 (a patched build), and any other functional is a single point on its structures, strained to its own lattice but for HSE06 and r²SCAN+rVV10. The main method missed its check against published measurements, most of them taken from abstracts or at second hand: Griffith's toughness was off by 64% (1.3 MPa√m) at the median of 12 measured planes of metallic crystals, and too low in 9, as plastic flow adds to the real one, and the order was right in 60% of the pairs whose measurements differ by over 30%. The plane of lowest toughness was one that is seen to cleave most readily in 36 of 47 crystals."], "members": [{"member": "(1 0 0)", "r2SCAN": 7.03, "PBEsol": 7.05, "RPBE": 5.98, "r2SCAN+rVV10": 7.62}, {"member": "(1 1 0)", "r2SCAN": 4.43, "PBEsol": 4.53, "RPBE": 3.63, "r2SCAN+rVV10": 5.05}, {"member": "(1 1 1)", "note": "r²SCAN gave the host's atoms at the faces moments of up to 0.13 μB, though the crystal isn't a magnet. It tends to overstate metals' magnetism. From either of two starts, a single point for PBEsol's value kept under half the moments of the state that it repeats, so it may be another magnetic state's. From either of two starts, a single point for RPBE's value kept under half the moments of the state that it repeats, so it may be another magnetic state's.", "r2SCAN": 5.63, "PBEsol": 5.75, "RPBE": 4.69, "r2SCAN+rVV10": 6.26}], "agreement": {"margin": 0.03, "all methods": {"on_each_member's_sign": {"agree": 3, "disagree": 0}, "on_each_pair's_order": {"agree": 3, "disagree": 0}}, "PBEsol against r2SCAN": {"on_each_member's_sign": {"agree": 3, "disagree": 0}, "on_each_pair's_order": {"agree": 3, "disagree": 0}, "mean_difference": 0.08, "mean_absolute_difference_as_percent_of_the_mean_size": 1.4, "mean_absolute_difference_in_changes_between_members_as_percent_of_their_mean_size": 3.8}, "RPBE against r2SCAN": {"on_each_member's_sign": {"agree": 3, "disagree": 0}, "on_each_pair's_order": {"agree": 3, "disagree": 0}, "mean_difference": -0.93, "mean_absolute_difference_as_percent_of_the_mean_size": 16.3, "mean_absolute_difference_in_changes_between_members_as_percent_of_their_mean_size": 9.6}, "r2SCAN+rVV10 against r2SCAN": {"on_each_member's_sign": {"agree": 3, "disagree": 0}, "on_each_pair's_order": {"agree": 3, "disagree": 0}, "mean_difference": 0.613, "mean_absolute_difference_as_percent_of_the_mean_size": 10.8, "mean_absolute_difference_in_changes_between_members_as_percent_of_their_mean_size": 1.5}}}, {"quantity": "the peak of the rigid traction, in GPa", "methods_and_checks": ["The work of separation is the energy to part the crystal at a cut, per unit area, and so is the sum of the two new faces' energies. The rigid one moves the two sides apart with no atom relaxed, and the traction is its slope with the opening. r²SCAN relaxed a member in VASP 6.6.1 (a patched build), and any other functional is a single point on its structures, strained to its own lattice but for HSE06 and r²SCAN+rVV10. The main method missed its check against published measurements, most of them taken from abstracts or at second hand: Griffith's toughness was off by 64% (1.3 MPa√m) at the median of 12 measured planes of metallic crystals, and too low in 9, as plastic flow adds to the real one, and the order was right in 60% of the pairs whose measurements differ by over 30%. The plane of lowest toughness was one that is seen to cleave most readily in 36 of 47 crystals."], "members": [{"member": "(1 0 0)", "r2SCAN": 37.4, "PBEsol": 36.9, "RPBE": 32.3, "r2SCAN+rVV10": 38.7}, {"member": "(1 1 0)", "r2SCAN": 33.1, "PBEsol": 32.2, "RPBE": 27.6, "r2SCAN+rVV10": 34.6}, {"member": "(1 1 1)", "note": "r²SCAN gave the host's atoms at the faces moments of up to 0.13 μB, though the crystal isn't a magnet. It tends to overstate metals' magnetism. From either of two starts, a single point for PBEsol's value kept under half the moments of the state that it repeats, so it may be another magnetic state's. From either of two starts, a single point for RPBE's value kept under half the moments of the state that it repeats, so it may be another magnetic state's.", "r2SCAN": 34.8, "PBEsol": 34.0, "RPBE": 29.1, "r2SCAN+rVV10": 36.2}], "agreement": {"margin": 0.3, "all methods": {"on_each_member's_sign": {"agree": 3, "disagree": 0}, "on_each_pair's_order": {"agree": 3, "disagree": 0}}, "PBEsol against r2SCAN": {"on_each_member's_sign": {"agree": 3, "disagree": 0}, "on_each_pair's_order": {"agree": 3, "disagree": 0}, "mean_difference": -0.733, "mean_absolute_difference_as_percent_of_the_mean_size": 2.1, "mean_absolute_difference_in_changes_between_members_as_percent_of_their_mean_size": 9.3}, "RPBE against r2SCAN": {"on_each_member's_sign": {"agree": 3, "disagree": 0}, "on_each_pair's_order": {"agree": 3, "disagree": 0}, "mean_difference": -5.43, "mean_absolute_difference_as_percent_of_the_mean_size": 15.5, "mean_absolute_difference_in_changes_between_members_as_percent_of_their_mean_size": 14.0}, "r2SCAN+rVV10 against r2SCAN": {"on_each_member's_sign": {"agree": 3, "disagree": 0}, "on_each_pair's_order": {"agree": 3, "disagree": 0}, "mean_difference": 1.4, "mean_absolute_difference_as_percent_of_the_mean_size": 4.0, "mean_absolute_difference_in_changes_between_members_as_percent_of_their_mean_size": 4.7}}}, {"quantity": "Griffith's toughness at its least, in MPa√m", "methods_and_checks": ["The work of separation is the energy to part the crystal at a cut, per unit area, and so is the sum of the two new faces' energies. The rigid one moves the two sides apart with no atom relaxed, and the traction is its slope with the opening. r²SCAN relaxed a member in VASP 6.6.1 (a patched build), and any other functional is a single point on its structures, strained to its own lattice but for HSE06 and r²SCAN+rVV10. The main method missed its check against published measurements, most of them taken from abstracts or at second hand: Griffith's toughness was off by 64% (1.3 MPa√m) at the median of 12 measured planes of metallic crystals, and too low in 9, as plastic flow adds to the real one, and the order was right in 60% of the pairs whose measurements differ by over 30%. The plane of lowest toughness was one that is seen to cleave most readily in 36 of 47 crystals."], "members": [{"member": "(1 0 0)", "r2SCAN": 1.3}, {"member": "(1 1 0)", "r2SCAN": 1.16}, {"member": "(1 1 1)", "note": "r²SCAN gave the host's atoms at the faces moments of up to 0.13 μB, though the crystal isn't a magnet. It tends to overstate metals' magnetism. From either of two starts, a single point for PBEsol's value kept under half the moments of the state that it repeats, so it may be another magnetic state's. From either of two starts, a single point for RPBE's value kept under half the moments of the state that it repeats, so it may be another magnetic state's.", "r2SCAN": 1.33}]}]}